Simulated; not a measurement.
{"formula": "Sr5Mg4In4", "space_group": "I4/m", "property": "magnetic ground state among collinear orders", "method": {"name": "r²SCAN", "program": "dft", "known_error": "On metals with no moment on V to Ni or in an f shell in our tests, it told rightly whether a magnet has a net moment or is an antiferromagnet in 4 of 7, gave moments to 7 of 18 that have no magnetic order, and made weak magnets' moments several times too large. Its competing phases and elements may have used any of our builds. Put on one zero, their energies agreed within 0.13 meV per atom in nine of ten, but about one magnetic run in fifty ended in another state."}, "notes": ["The moments are spins alone, and a site's is that within a sphere whose radius is about 0.4 of its atom's shortest bond.", "A label such as Sr1 counts that element's sites, in the structure's order.", "The polarisation is averaged over about 0.1 eV, and is negative since it favours the spin of the negative moments."], "caution": "Some of these results are doubtful; see the notes after them.", "structure": {"cell": {"a": 13.101, "c": 4.889}, "sites": [["Sr", "2a", 0, 0, 0], ["Sr", "8h", 0.295, 0.3638, 0], ["Mg", "8h", 0.1039, 0.568, 0], ["In", "8h", 0.0502, 0.2637, 0]], "relaxed_in": "r²SCAN", "starting_structure": "a calculated one from the Alexandria database"}, "values": {"magnetic_order": "ferrimagnetic", "kind_of_order_is_decided_in_this_method": true, "net_moment_μB_per_formula_unit": 0.04, "magnetisation_T": 0.001, "site_moments_μB": {"Sr1": -0.07, "In": 0.05}, "spin_polarisation_at_fermi_level_percent": -17, "list_of_orders": [{"order": "weak moments", "energy_meV_per_magnetic_atom": 0}, {"order": "no moments", "energy_meV_per_magnetic_atom": 11.0}]}, "ground_state": {"method": "r²SCAN", "program": "dft", "energy_above_hull_meV_per_atom": 37}, "notes_on_the_results": {"notes": ["By their coarse meshes of k-points, the list's energies can be several meV off.", "Spins are opposed in all of the In–Sr1 pairs at 3.52 Å and in none of the In–In pairs at 4.89 Å. DFT often gives a metal weak moments that the real one lacks, so this one's may not be real.", "This is the lowest state found from two collinear starts. The list's distances and energies, per magnetic atom, are from rougher runs with fewer k-points, on the structure relaxed from parallel spins. With the two compared states relaxed and with the full k-points, the best other state whose large spins aren't parallel, which has no moments, lies 11.9 meV per magnetic atom higher. The atoms that count as magnetic here are 1/5 of the Sr and all of the In."]}}